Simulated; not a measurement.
{"formula": "TlP2", "space_group": "P2_1/c", "property": "refractive index and optical absorption", "method": {"name": "r²SCAN with spin–orbit coupling, by independent particles, with the shift that would give HSE06's gap without the coupling, and without excitons, local fields or phonons", "program": "dft", "known_error": "In our tests it missed 15 measured gaps of compounds of Tl, Pb or Bi by 0.4 eV on average, mostly too low, and eight refractive indices were 4% too high."}, "notes": ["Each transition is smeared by 0.1 eV, which limits how well an onset is placed."], "caution": "The crystal's structure or ground state is in some doubt; see the notes after the results.", "values": {"refractive_index_at_long_wavelengths": 3.72, "electronic_permittivity": 13.8, "refractive_index_at_589_nm": 4.5, "refractive_index_at_589_nm_by_polarisation": {"at 16° from c": 4.23, "along b": 4.46, "at 36° from a": 4.81}, "birefringence_at_long_wavelengths": 0.382, "birefringence_at_589_nm": 0.571, "abbe_number": null, "onset_of_direct_absorption_at_1_per_μm_eV": 0.86, "onset_above_band_gap_eV": 0.37, "onset_of_direct_absorption_at_10_per_μm_eV": 1.7, "direct_absorption_at_589_nm_per_μm": 24, "efficiency_of_an_ideal_solar_cell_0.5_μm_thick_by_direct_absorption_percent": 11.7}, "structure": {"cell": {"a": 8.319, "b": 5.13, "c": 7.547, "beta": 109.22}, "sites": [["Tl", "4e", 0.1401, 0.0592, 0.3392], ["P", "4e", 0.3369, 0.7269, 0.1713], ["P", "4e", 0.4355, 0.0973, 0.8635]], "relaxed_in": "r²SCAN+rVV10", "starting_structure": "a guess, made by putting other elements into another crystal's structure, and relaxing or resizing it with learned potentials"}, "ground_state": {"method": "r²SCAN+rVV10", "program": "dft", "energy_above_hull_meV_per_atom": 7, "magnetic_order": "none"}, "notes_on_the_results": {"notes": ["Every transition is moved up by 0.21 eV, which without the coupling would make the least direct gap 0.50 eV, as in HSE06. The coupling narrows r²SCAN's least direct gap by 0.01 eV, to 0.28 eV, which the shift makes 0.49 eV. It narrows r²SCAN's band gap by 0.01 eV, and the same change turns the 0.50 eV in HSE06 into 0.49 eV.", "Direct absorption that is under 1 per μm, but can still matter in a thick piece, begins at the least direct gap of 0.49 eV.", "Some polarisation reaches 1 per μm at 0.58 eV, and at 0.97 eV all of them do, a spread of 0.39 eV. The first polarisation lies along b and the last at 46° from c, 90° apart. In between, the strongest absorption falls back to 0.84 per μm, at 0.80 eV.", "Up to 7 eV, the mean ε₂, smoothed by 0.1 eV, has a peak of 16 at 3.2 eV.", "Light of 589 nm lies above the direct gap, so the index there is the real part of a complex one, which we haven't tested and which can change fast with the wavelength. The mean index doesn't rise from 656 nm to 486, where it is 4.42 and 4.16, so it has no Abbe number.", "Sunlight (AM1.5G) offers 66.8 mA/cm² above the band gap of 0.49 eV, of which a film 500 nm thick on a mirror, with no reflection at its front, absorbs 56.4. With only the radiative loss of a perfect absorber with that gap, a film's efficiency would be 11.7%.", "Without the coupling, by the same functional and shift, absorption would reach 1 per μm at 0.87 eV, which is 0.37 eV above its band gap of 0.50 eV; the spread between polarisations would be 0.44 eV; at 589 nm the absorption would be 19 per μm and the index 4.42; a film's efficiency would be 11.9%.", "The onsets share the error of HSE06's gap. In our tests on 27 semiconductors to which it gave under 1 eV, HSE06 missed the measured gap by 0.2 eV on average.", "The remaining notes are on the crystal's structure and ground state.", "The crystal's strongest bonds, judged by their lengths, formed layers before its relaxation, and now form a three-dimensional network.", "The crystal lies 7 meV per atom above another structure of this formula, one built by analogy with a form of AgP₂, in space group P2_1/c too, with much the same sites.", "In r²SCAN+rVV10, a gap as narrow as this crystal's is often half the real one, or less."]}, "run_times": {"this_property": ["r²SCAN single point, 2 runs (12 atoms): 14 s (36 k-points) and 18 s (140 k-points) on 4 vCPUs (Intel Xeon).", "r²SCAN single point with band energies, 2 runs (12 atoms, 72 k-points): 8 s (bands at 45 k-points) and 14 s (bands at 146 k-points) on 16 vCPUs (Intel Xeon).", "r²SCAN single point with band energies, 3 runs (12 atoms, 72 k-points): from 14 s to 25 s (both of those: bands at 10 k-points) on 4 vCPUs (Intel Xeon), summing to 56 s.", "HSE06 single point with band energies, 2 runs (12 atoms, 48 k-points, bands at 5 k-points): 31 to 46 s each on 16 vCPUs (Intel Xeon).", "r²SCAN+SOC single point with band energies (12 atoms, 48 k-points, with a search for the band edges over many further k-points): 20 s on 16 vCPUs (Intel Xeon).", "r²SCAN+SOC ground state and band symmetries (12 atoms, 96 k-points): 84 s on 16 vCPUs (Intel Xeon).", "r²SCAN+SOC single point with independent-particle optics (12 atoms, 128 k-points, 1,024-point k-mesh for the optics, 204 bands): 3.3 min on 16 vCPUs (AMD EPYC).", "r²SCAN single point with independent-particle optics (12 atoms, 128 k-points, 1,024-point k-mesh for the optics, 102 bands): 54 s on 16 vCPUs (Intel Xeon).", "r²SCAN single point with independent-particle optics (12 atoms, 120 k-points, 102 bands, k·p interpolation between the k-points): 76 s on 4 vCPUs (Intel Xeon).", "Together these used 2.2 vCPU-hours."]}}